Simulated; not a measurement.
{"formula": "Am2Ta2O7", "space_group": "Fd-3m", "property": "plasma frequency and Fermi velocity", "method": {"name": "r²SCAN", "program": "The DFT code and BoltzTraP2 26.3.1", "known_error": "In our tests on 28 metals, its plasma frequencies missed the measured ones by 13% in the median and were mostly too high, most of all in the magnets Fe and FeSn, at 1.7 and 2.6 times the measured."}, "notes": ["BoltzTraP2 interpolated the bands from 72 irreducible k-points. The sums over the Fermi surface are at 300 K, without spin–orbit coupling. The plasma frequency is Drude's, unscreened. All electrons are taken to have one mean free path λ, which isn't calculated. Correlations that make electrons heavier are left out.", "In reality an actinide's 5f bands are much changed by spin–orbit coupling and by correlation, which are left out, so these figures are only a rough guide wherever those bands reach the Fermi level.", "These are the figures of the magnetic order that is given, and can change much with that order.", "The remaining notes are on the crystal's structure and ground state.", "Nearly all the compounds of Am from which the hull is built are copies of like elements' compounds, so a missing competing phase is likelier than usual.", "A partly filled 5f shell has several states in r²SCAN, and a calculation can end in one that is up to 0.1 eV per atom above the lowest, with another gap and another ranking of the magnetic orders. In our tests against measurement, r²SCAN bound trivalent americium too weakly, by about 0.8 eV for each Am atom, and tetravalent by 0.4. So it can make americium divalent where it really isn't.", "The ground state's moments on americium are the spins alone, without the orbital moments that spin–orbit coupling brings. In trivalent americium, the usual kind, the orbital moment cancels the spin, so americium may really have no moment.", "r²SCAN puts the filled 5f levels of americium too high and the empty ones too low, which can close a gap, and then makes its magnetic order unreliable.", "Without a U, r²SCAN can turn an insulating oxide or halide with moments into a metal.", "r²SCAN can give a metal moments that are too large, or that the real one lacks, and can choose the wrong order."], "structure": {"origin_choice": 2, "cell": {"a": 10.625}, "sites": [["Am", "16c", 0, 0, 0], ["Ta", "16d", 0.5, 0.5, 0.5], ["O", "8a", 0.125, 0.125, 0.125], ["O", "48f", 0.4334, 0.125, 0.125]], "relaxed_in": "r²SCAN", "starting_structure": "a guess, made by putting other elements into another crystal's structure, with its cell estimated from like compounds, by learned potentials and a fit to DFT's volumes"}, "values": {"plasma_frequency_eV": 0.91, "rms_fermi_velocity_1e5_m_per_s": 0.95, "resistivity_times_mean_free_path_1e-16_ohm_m2": 65.2, "spin_polarisation_of_current_percent": 99}, "ground_state": {"method": "r²SCAN", "program": "dft", "energy_above_hull_meV_per_atom": 26, "magnetic_order": "ferromagnetic"}, "notes_on_the_results": {"notes": ["The mean plasma frequency is 0.91 eV for the majority spin and 0.07 eV for the minority spin, which add in squares. In these sums the two spins have 0.48 and 0.00 states per eV and atom. With one relaxation time, the current's spin polarisation is 99%, in favour of the majority spin.", "The remaining notes are on the crystal's structure and ground state.", "The crystal lies 26 meV per atom above another structure of this formula, one built by analogy with a form of Eu₂Ta₂O₇, in space group Cmcm."]}, "run_times": {"this_property": ["r²SCAN single point with band energies, 5 runs (22 atoms, 8×8×8 k-mesh, spin-polarised): from 46 s (bands at 35 k-points) to 3.1 min (bands at 320 k-points) on 16 vCPUs (Intel Xeon), summing to 8.5 min.", "BoltzTraP2, band interpolation and Boltzmann transport, 3 runs (22 atoms, 18 bands): from 6 s (16 irreducible k-points) to 7 s (72 irreducible k-points) on 4 vCPUs (AMD EPYC), summing to 19 s.", "Together these used 2.3 vCPU-hours."]}}